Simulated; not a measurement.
{"formula": "ScPt", "space_group": "Pm-3m", "property": "relaxed structure and ground state", "method": {"name": "RPBE", "program": "dft", "in_general": "The crystal is relaxed with density functional theory in a plane-wave PAW code, using RPBE, a GGA functional, with spin. DFT starts from a learned potential's guess (PET-MAD or PET-OMat) where that lies near the starting structure, and from the starting structure too where the guess goes far. A few collinear magnetic orders are tried wherever a moment survives, and the relaxation keeps the starting symmetry unless such an order lowers it. All this is at 0 K, for perfectly ordered crystals, without zero-point energy, spin–orbit coupling, a Hubbard U or long-range dispersion forces."}, "structure": {"cell": {"a": 3.331}, "sites": [["Sc", "1a", 0, 0, 0], ["Pt", "1b", 0.5, 0.5, 0.5]], "relaxed_in": "RPBE", "starting_structure": "a measured one from the Crystallography Open Database", "before_relaxation": {"space_group": "Pm-3m", "cell": {"a": 3.268}, "sites": [["Sc", "1a", 0, 0, 0], ["Pt", "1b", 0.5, 0.5, 0.5]]}}, "values": {"volume_Å3_per_atom": 18.47, "density_g_per_cm3": 10.79, "formation_energy_eV_per_atom": -1.203, "band_gap_eV": 0.0, "magnetic_order": "none"}, "measured": ["Measured at an unlisted temperature: a = 3.268 Å (Physical Review, Section A 137, 119, 1965; COD 1523662). The relaxed volume is 5.9% larger."], "notes_on_the_results": {"notes": ["Relaxed ScPt: space group Pm-3m, 2 atoms in the primitive cell, 18.47 Å³ per atom, 10.79 g/cm³", "Neighbours: Sc has 8 Pt at 2.88 Å and 6 Sc at 3.33 Å. Pt has 8 Sc at 2.88 Å and 6 Pt at 3.33 Å.", "Formation energy: −1.203 eV per atom, from hcp Sc (space group P6_3/mmc, ferromagnetic in RPBE, unlike the real metal) and fcc Pt (space group Fm-3m).", "Magnetism: no moments. No lower state came from starting with parallel spins.", "Band gap (RPBE): none, so it is a metal. The density of states at the Fermi level, averaged over about 0.1 eV, is 0.62 per eV per atom."]}, "run_times": {"this_calculation": ["RPBE single point, 4 runs (2 atoms): from 4 s (1,458 k-points, spin-polarised, light settings) to 5 s (256 k-points, spin-polarised) on 4 vCPUs (Intel Xeon), summing to 17 s.", "RPBE relaxation, 2 runs (2 atoms): 6 s (2,916 k-points, 5 steps) and 8 s (5,488 k-points, 4 steps) on 4 vCPUs (Intel Xeon).", "RPBE single point with band energies (2 atoms, 1,372 k-points, bands at 204 k-points): 5 s on 4 vCPUs (Intel Xeon).", "Together these used 2.4 vCPU-minutes."]}}